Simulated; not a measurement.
{"stack_from_the_bottom_up": "TiAl(101) | 7 atomic planes of Ta-terminated rock-salt TaN(111) | TiAl(101)", "subject": "The electrical resistance and the adhesion of a thin crystalline layer between two conductors, as at the floor of a via in a chip's wiring.", "series": ["Conductors on both sides of 7 atomic planes of Ta-terminated rock-salt TaN(111) (what changes is the conductor, and with it the match of the lattices)", "Liners between two crystals of TiAl(101) (what changes is the liner, which is one sheet, a film of about 1 nm, or a few such films)"], "method": {"structure": "Plane-wave PAW r²SCAN in our DFT code, at 0 K, with a smooth cutoff centred on 510 eV and no spin–orbit coupling. The slab has 251 atoms and 110 Å², with vacuum beyond it and a dipole correction. Its crystals share one plane lattice, at which each bulk was relaxed along the normal. Each lead's outer planes keep that bulk's spacing, and the upper ones move as one block. The rest was relaxed with 8 k-points in the plane and 0.2 eV of Gaussian smearing, with spin. The candidate forms were ranked without spin, and only the lowest few were tried with it.", "search": "The learned potentials PET-MAD-XS and PET-MAD proposed forms, in 405 relaxations and short anneals. Those varied each crystal's translation and twin, and the number of each lead's atoms at its face (by whole formula units), which come from or go to its bulk. 2 of 2 independent searches ended within 0.01 J/m² of PET-MAD's lowest. r²SCAN relaxed 5 forms, and the lowest that kept both leads' crystals whole is given. The faces, their terminations and orientation, and the repeat were chosen, and not searched. The interfaces were kept sharp, so mixing and reaction weren't tried. A separate search, which let N move, follows the structure.", "resistance": "Landauer transmission at zero bias between two semi-infinite perfect crystals, from plane-wave PAW DFT in our DFT code, in r²SCAN, PBEsol and LAK (the meta-GGA of Lebeda, Aschebrock and Kümmel), all on one structure. The junction's potential comes from a slab of 379 atoms, with about 15 Å or more of each crystal, k-points that span 38 Å or more, a Gaussian smearing of 0.1 eV and no search for lower electronic states. Each crystal's potential comes from a bulk run of its own. The plane waves fade out smoothly around 510 eV in r²SCAN, 480 eV in PBEsol and 570 eV in LAK. The conductance per area, G, is averaged over the electrons' energies at 300 K, with the atoms at rest, and is summed over 52 inequivalent k-points in r²SCAN, on a fixed mesh of 10×10. With G₁ and G₂ the perfect crystals' ballistic conductances, the specific resistance is 1/G − (1/G₁ + 1/G₂)/2, a formula that takes the arriving electrons' directions to be randomised. 1 fΩ m² is 10⁻¹⁵ Ω m².", "adhesion": "The work of adhesion parts two materials. A bare lead is left with a perfect, pure face, for which any atoms come from or go to its bulk, and a film stays on its other side. The stack has the same layers from both ends, so only its upper side was parted. Each half keeps the stack's plane lattice, and was shaken and relaxed by r²SCAN, with no search for reconstructions. The energies are single points with 16 k-points and 0.15 eV of smearing, extrapolated to none, each with a search for lower electronic states, which tries other magnetic orders in r²SCAN only. PBEsol and RPBE use r²SCAN's structures, scaled evenly to their own mean volume of the two leads."}, "checks_and_errors": {"resistance": "This method missed its lab check. On sharp joins of 27 pairs of elemental metals, the main method differed from the resistances measured in cold, mostly sputtered multilayers by a factor of 1.8 on average, with 16 too high, and several off by over threefold. A magnet counted by a quarter of the sum of its two spins' resistances. Without the 4 pairs that mix most in those samples the mean factor was 1.6. Where two pairs' measurements differ by over 75%, it ordered them rightly 83% of the time. Through a layer of h-BN it was many orders of magnitude under the one measurement, whose transferred sheet may not have been in clean contact. We found no usable measurement for a conducting liner, a residue or a compound's join. As a second code, SIESTA with TBtrans repeated 88 of our smaller junctions in PBEsol, on the same structures and by the same formula. Of those, 53 had a liner or residue, and 81 were drawn at random. It gave no result on 2 more. It hadn't finished 2 more. Our DFT code's whole resistance differed from SIESTA's by a median 1.9%, and by at most 17%.", "adhesion": "Works of adhesion missed our lab check, on 12 similar pairs, nearly all with Cu. Clean cells at 0 K differed from the measurements, most of which were made hot, by 99% of their size on average (10 too high).", "our_tests_of_these_stacks": "In 12 stacks, longer leads with refined k-points moved the resistance by under 4%, but by 9% through graphene. In eight, denser k-points moved the work by under 1%. Relaxing 4 Å more of each lead moved the work by up to 3%, and the resistance by up to 4% in six joins and by 5, 9 and 21% through three crystalline films. In 11 such stacks drawn at random, a search of twice the effort from another seed found a form over 0.01 J/m² lower once, by 0.08 J/m². The match matters more: Mo(001) | TiN(001) | Mo(001) had about three times the resistance and twice the adhesion with Mo[100] along TiN[110], atom for atom, as with their cube axes aligned, at 8:9 cells. ", "limits": "The film has no vacancies or grain boundaries, and its atoms are at rest, so it lacks a real film's own resistivity, and its resistance needn't rise with its thickness. A real liner is often amorphous, off its formula or oxidised. A small repeat has no widely spaced misfit dislocations, and fixes the crystals' orientation and strain. The given work keeps TaN's Ta face ideal, both in the stack and bare, though the bare face is only a local minimum. "}, "layers_in_r²SCAN": {"lower TiAl": {"crystal": "L10", "surface_cells": 8, "principal_strains_in_the_plane_percent": [-0.1, -0.6], "strain_along_the_normal_percent": 0.1}, "TaN": {"crystal": "rock salt", "surface_cells": 13, "principal_strains_in_the_plane_percent": [1.2, 0.2], "height_from_its_lowest_atom_to_its_highest_A": 7.78, "mean_and_largest_distance_of_an_atom_from_its_crystal's_site_A": [0.16, 0.27], "least_angle_between_its_closest_rows_of_metal_atoms_and_those_of_the_crystal_below_deg": 14}, "upper TiAl": {"crystal": "L10", "surface_cells": 8, "principal_strains_in_the_plane_percent": [-0.1, -0.6], "strain_along_the_normal_percent": 0.1, "least_angle_between_its_closest_rows_of_metal_atoms_and_those_of_the_crystal_below_deg": 14, "orientation": "the lower lead's"}, "atoms_added_to_the_lower_and_the_upper_lead's_perfect_face": [0, 0]}, "resistance": {"by_method": {"r²SCAN": {"specific_resistance_fOhm_m2": 2.6, "conductance_per_fOhm_m2": 0.2636, "perfect_crystal's_ballistic_conductance_per_fOhm_m2": 0.84, "percent_of_channels_reflected": 68.6, "change_in_the_resistance_on_every_other_k_point_percent": 0.7}, "PBEsol": {"specific_resistance_fOhm_m2": 2.47, "conductance_per_fOhm_m2": 0.2771, "perfect_crystal's_ballistic_conductance_per_fOhm_m2": 0.874, "percent_of_channels_reflected": 68.3, "change_in_the_resistance_on_every_other_k_point_percent": 0.4}, "LAK": {"specific_resistance_fOhm_m2": 2.69, "conductance_per_fOhm_m2": 0.2568, "perfect_crystal's_ballistic_conductance_per_fOhm_m2": 0.831, "percent_of_channels_reflected": 69.1, "change_in_the_resistance_on_every_other_k_point_percent": 1.0}}, "range_across_methods_as_percent_of_their_mean": 8.7, "what_it_adds_to_a_via_of_10_by_10_nm_in_r²SCAN_ohm": 26.0, "spin": "These resistances are without spin. "}, "adhesion": {"TaN | upper TiAl": {"work_of_adhesion_J_m2": {"r²SCAN": 4.11, "PBEsol": 4.5, "RPBE": 3.72}, "work_functions_of_the_parted_faces_in_r²SCAN_eV": {"lower half": 4.91, "upper half": 4.19}}}, "other_low_forms": [{"upper_lead's_orientation": "turned by 180° about the normal from the given form's", "r²SCAN_energy_over_the_given_form_J_m2": 0.011, "r²SCAN_specific_resistance_fOhm_m2": 3.09}], "with_copper_for_comparison": {"Cu(111) | 7 atomic planes of Ta-terminated rock-salt TaN(111) | Cu(111)": {"specific_resistance_fOhm_m2": {"r²SCAN": 2.15, "PBEsol": 2.08, "LAK": 2.22}, "least_work_of_adhesion_J_m2": {"r²SCAN": 4.02, "PBEsol": 4.27, "RPBE": 3.26}, "notes": ["These values are for the TaN's ideal Ta face. The lowest form that we found with N moved out from beneath such a face (2 N at the lower face and 2 N at the upper face, where each plane has 9 sites) is 0.63 J/m² lower in r²SCAN (8% of the two interfaces' summed works). Its resistance in fΩ m² is 3.26 in r²SCAN, 3.02 in PBEsol and 3.39 in LAK. Parting that form where it has such N takes 3.08 and 3.06 J/m² in r²SCAN, counted to bare TaN that keeps the moved N, and not to the ideal bare face, which mostly lies higher. That form also has the other twin and another number of atoms at a conductor's face."]}}, "bonds_and_charges_in_r²SCAN": {"lower TiAl | TaN": {"spacing_of_the_two_first_layers_A": 2.38, "their_ranges_of_heights_A": [0.37, 0.2], "pairs_of_the_two_materials": {"Al-N": {"shortest_A": 3.63}, "Al-Ta": {"shortest_A": 2.62, "within_3.19_A": {"per_nm2": 16.3, "mean_A": 2.87}}, "Ti-N": {"shortest_A": 3.62}, "Ti-Ta": {"shortest_A": 2.65, "within_3.48_A": {"per_nm2": 19.9, "mean_A": 3.03}}}, "atoms_at_the_interface": {"lower TiAl": {"Al": {"atoms": 8, "mean_hirshfeld_moment_muB": 0.0}, "Ti": {"atoms": 8, "mean_hirshfeld_moment_muB": 0.19}}, "TaN": {"Ta": {"atoms": 13, "mean_hirshfeld_moment_muB": 0.0}}}}, "TaN | upper TiAl": {"spacing_of_the_two_first_layers_A": 2.38, "their_ranges_of_heights_A": [0.21, 0.37], "pairs_of_the_two_materials": {"N-Al": {"shortest_A": 3.63}, "N-Ti": {"shortest_A": 3.62}, "Ta-Al": {"shortest_A": 2.62, "within_3.19_A": {"per_nm2": 17.2, "mean_A": 2.88}}, "Ta-Ti": {"shortest_A": 2.65, "within_3.48_A": {"per_nm2": 19.9, "mean_A": 3.03}}}, "atoms_at_the_interface": {"TaN": {"Ta": {"atoms": 13, "mean_hirshfeld_moment_muB": -0.01}}, "upper TiAl": {"Al": {"atoms": 8, "mean_hirshfeld_moment_muB": 0.0}, "Ti": {"atoms": 8, "mean_hirshfeld_moment_muB": -0.05}}}}, "the leads' deeper relaxed planes": {"lower TiAl": {"Al": {"atoms": 16, "mean_hirshfeld_moment_muB": 0.0}, "Ti": {"atoms": 16, "mean_hirshfeld_moment_muB": -0.11}}, "upper TiAl": {"Al": {"atoms": 16, "mean_hirshfeld_moment_muB": 0.01}, "Ti": {"atoms": 16, "mean_hirshfeld_moment_muB": 0.12}}}}, "notes": ["These values are for the TaN's ideal Ta face. The lowest form that we found with N moved out from beneath such a face (7 N at the lower face and 6 N at the upper face, where each plane has 13 sites) is 1.75 J/m² lower in r²SCAN (21% of the two interfaces' summed works). Its resistance in fΩ m² is 3.81 in r²SCAN, 3.56 in PBEsol and 3.95 in LAK. Parting that form where it has such N takes 3.06 and 3.25 J/m² in r²SCAN, counted to bare TaN that keeps the moved N, and not to the ideal bare face, which mostly lies higher.", "In r²SCAN the program warned that its search may have missed a lower electronic state of the stack.", "r²SCAN found moments of up to 1.3 μB in the stack, 1.3 μB in the lower half and 1.3 μB in the upper half, counting the slab's far faces.", "RPBE found moments of up to 0.8 μB in the stack, 0.8 μB in the lower half and 1.0 μB in the upper half, counting the slab's far faces.", "PBEsol found moments of up to 0.5 μB in the upper half, counting the slab's far faces."], "structure": {"about": "The relaxed slab. Its first 32 atoms and its next 32 are perfect crystal, which the lower and the upper lead continue.", "cell_A": [[11.2349, 0.0, 0.0], [-5.6174, 9.8239, 0.0], [0.0, 0.0, 44.0]], "atoms_A": [["Al", -1.404, 3.933, 8.815], ["Al", -1.404, 8.845, 8.815], ["Al", 4.213, 3.933, 8.815], ["Al", 4.213, 8.845, 8.815], ["Al", 1.404, 3.933, 8.815], ["Al", 1.404, 8.845, 8.815], ["Al", 7.022, 3.933, 8.815], ["Al", -4.213, 8.845, 8.815], ["Ti", 0.0, 6.389, 8.815], ["Ti", 5.617, 1.477, 8.815], ["Ti", 5.617, 6.389, 8.815], ["Ti", 0.0, 1.477, 8.815], ["Ti", 2.809, 6.389, 8.815], ["Ti", 8.426, 1.477, 8.815], ["Ti", -2.809, 6.389, 8.815], ["Ti", 2.809, 1.477, 8.815], ["Al", -1.404, 5.53, 6.5], ["Al", 4.213, 0.618, 6.5], ["Al", 4.213, 5.53, 6.5], ["Al", 9.831, 0.618, 6.5], ["Al", 1.404, 5.53, 6.5], ["Al", 7.022, 0.618, 6.5], ["Al", 7.022, 5.53, 6.5], ["Al", 1.404, 0.618, 6.5], ["Ti", 0.0, 7.986, 6.5], ["Ti", 5.617, 3.074, 6.5], ["Ti", 5.617, 7.986, 6.5], ["Ti", 0.0, 3.074, 6.5], ["Ti", 2.809, 7.986, 6.5], ["Ti", 8.426, 3.074, 6.5], ["Ti", -2.809, 7.986, 6.5], ["Ti", 2.809, 3.074, 6.5], ["Ti", 3.235, 8.57, 35.018], ["Ti", 8.853, 3.658, 35.018], ["Ti", -2.382, 8.57, 35.018], ["Ti", 3.235, 3.658, 35.018], ["Ti", 6.044, 8.57, 35.018], ["Ti", 0.427, 3.658, 35.018], ["Ti", 0.427, 8.57, 35.018], ["Ti", 6.044, 3.658, 35.018], ["Al", 1.831, 6.114, 35.018], ["Al", 7.449, 1.202, 35.018], ["Al", 7.449, 6.114, 35.018], ["Al", 1.831, 1.202, 35.018], ["Al", 4.64, 6.114, 35.018], ["Al", 10.257, 1.202, 35.018], ["Al", -0.978, 6.114, 35.018], ["Al", 4.64, 1.202, 35.018], ["Ti", 3.235, 6.973, 37.333], ["Ti", 8.853, 2.061, 37.333], ["Ti", -2.382, 6.973, 37.333], ["Ti", 3.235, 2.061, 37.333], ["Ti", 6.044, 6.973, 37.333], ["Ti", 0.427, 2.061, 37.333], ["Ti", 0.427, 6.973, 37.333], ["Ti", 6.044, 2.061, 37.333], ["Al", 1.831, 4.517, 37.333], ["Al", 1.831, 9.429, 37.333], ["Al", 7.449, 4.517, 37.333], ["Al", -3.786, 9.429, 37.333], ["Al", 4.64, 4.517, 37.333], ["Al", 4.64, 9.429, 37.333], ["Al", -0.978, 4.517, 37.333], ["Al", -0.978, 9.429, 37.333], ["Al", 4.208, 8.71, 15.867], ["Al", -1.306, 4.164, 15.803], ["Al", -1.571, 9.183, 15.751], ["Al", 4.301, 3.928, 15.831], ["Al", -4.342, 8.97, 15.527], ["Al", 1.367, 4.051, 15.87], ["Al", 1.389, 8.958, 15.897], ["Al", 7.312, 4.064, 15.855], ["Ti", -0.124, 1.492, 15.813], ["Ti", 0.033, 6.651, 15.727], ["Ti", 5.671, 1.587, 15.763], ["Ti", 5.764, 6.298, 15.746], ["Ti", 2.615, 1.661, 15.748], ["Ti", 2.87, 6.354, 15.794], ["Ti", 8.486, 1.535, 15.799], ["Ti", -2.721, 6.765, 15.604], ["Al", 9.825, 0.707, 13.446], ["Al", -1.369, 5.678, 13.433], ["Al", 4.199, 0.807, 13.447], ["Al", 4.22, 5.643, 13.461], ["Al", 1.378, 0.753, 13.407], ["Al", 1.396, 5.671, 13.472], ["Al", 7.031, 0.76, 13.45], ["Al", 7.068, 5.656, 13.42], ["Ti", 0.015, 3.183, 13.444], ["Ti", -0.028, 8.183, 13.475], ["Ti", 5.668, 3.247, 13.508], ["Ti", 5.578, 8.067, 13.419], ["Ti", 2.801, 3.24, 13.458], ["Ti", 2.769, 8.109, 13.5], ["Ti", 8.482, 3.197, 13.46], ["Ti", -2.817, 8.133, 13.336], ["Al", 9.83, 2.321, 11.129], ["Al", -1.388, 7.241, 11.11], ["Al", 4.228, 2.346, 11.144], ["Al", 4.19, 7.239, 11.132], ["Al", 1.414, 2.33, 11.122], ["Al", 1.396, 7.241, 11.145], ["Al", 7.029, 2.338, 11.148], ["Al", 7.011, 7.24, 11.101], ["Ti", 0.01, 4.766, 11.133], ["Ti", -0.001, 9.684, 11.128], ["Ti", 5.618, 4.787, 11.142], ["Ti", 5.615, 9.699, 11.129], ["Ti", 2.808, 4.789, 11.133], ["Ti", 2.797, 9.697, 11.145], ["Ti", 8.438, 4.798, 11.133], ["Ti", -2.798, 9.709, 11.098], ["Ta", 1.03, 2.345, 18.2], ["Ta", 9.179, 3.003, 18.182], ["Ta", 6.043, 3.883, 18.215], ["Ta", 3.092, 4.62, 18.132], ["Ta", 0.093, 5.226, 18.078], ["Ta", -2.996, 5.923, 18.107], ["Ta", 5.141, 6.988, 18.231], ["Ta", 2.234, 7.638, 18.198], ["Ta", -0.699, 8.297, 18.122], ["Ta", -3.59, 9.202, 18.026], ["Ta", 10.033, 0.167, 18.229], ["Ta", 7.01, 0.808, 18.157], ["Ta", 4.054, 1.544, 18.076], ["N", 1.468, 4.17, 19.496], ["N", -1.636, 4.924, 19.438], ["N", 6.593, 5.746, 19.442], ["N", 3.455, 6.328, 19.478], ["N", 0.444, 6.949, 19.315], ["N", -2.504, 7.716, 19.33], ["N", 5.883, 8.681, 19.223], ["N", 2.7, 9.465, 19.492], ["N", 5.297, 0.354, 19.459], ["N", 2.293, 1.146, 19.452], ["N", -0.746, 1.77, 19.526], ["N", 7.366, 2.523, 19.337], ["N", 4.315, 3.226, 19.404], ["Ta", 2.708, 2.936, 20.841], ["Ta", -0.329, 3.597, 20.487], ["Ta", 7.833, 4.234, 20.607], ["Ta", 4.87, 5.047, 20.499], ["Ta", 1.706, 6.012, 20.77], ["Ta", -1.166, 6.675, 20.772], ["Ta", -4.217, 7.515, 20.725], ["Ta", 4.121, 8.156, 20.586], ["Ta", 0.951, 8.736, 20.58], ["Ta", -2.102, 9.536, 20.499], ["Ta", 0.599, 0.422, 20.652], ["Ta", 8.636, 1.429, 20.801], ["Ta", 5.709, 2.19, 20.777], ["N", 3.216, 4.842, 21.907], ["N", 0.026, 5.208, 21.925], ["N", -2.957, 6.015, 21.835], ["N", 5.228, 6.787, 21.887], ["N", 2.412, 7.781, 21.944], ["N", -0.736, 8.596, 21.95], ["N", -3.617, 9.343, 22.031], ["N", 10.046, 0.113, 21.916], ["N", 6.863, 0.705, 21.803], ["N", 3.98, 1.453, 21.882], ["N", 0.83, 2.268, 21.889], ["N", 9.25, 3.263, 21.947], ["N", 6.198, 4.036, 21.996], ["Ta", 4.408, 3.376, 23.06], ["Ta", 1.536, 4.038, 23.063], ["Ta", -1.628, 5.004, 23.331], ["Ta", 6.646, 5.815, 23.226], ["Ta", 3.57, 6.453, 23.344], ["Ta", 0.534, 7.113, 22.993], ["Ta", -2.465, 7.858, 23.057], ["Ta", 5.842, 8.623, 23.03], ["Ta", 2.645, 9.627, 23.183], ["Ta", 5.345, 0.513, 23.332], ["Ta", 2.293, 1.313, 23.253], ["Ta", -0.879, 1.892, 23.246], ["Ta", 7.459, 2.535, 23.106], ["N", 4.878, 5.127, 24.395], ["N", 1.775, 5.879, 24.338], ["N", -1.073, 6.825, 24.43], ["N", -4.126, 7.527, 24.496], ["N", 3.99, 8.279, 24.308], ["N", 0.948, 8.904, 24.38], ["N", -2.055, 9.696, 24.374], ["N", 0.541, 0.585, 24.34], ["N", 8.591, 1.373, 24.61], ["N", 5.747, 2.334, 24.502], ["N", 2.798, 3.101, 24.517], ["N", -0.214, 3.723, 24.354], ["N", 7.886, 4.304, 24.389], ["Ta", 6.238, 4.128, 25.724], ["Ta", 3.149, 4.823, 25.755], ["Ta", 0.152, 5.432, 25.702], ["Ta", -2.803, 6.167, 25.617], ["Ta", 5.296, 7.047, 25.652], ["Ta", 2.211, 7.705, 25.633], ["Ta", -0.814, 8.508, 25.756], ["Ta", -3.77, 9.243, 25.675], ["Ta", 10.059, 0.061, 25.602], ["Ta", 6.832, 0.848, 25.808], ["Ta", 3.942, 1.755, 25.711], ["Ta", 1.009, 2.412, 25.634], ["Ta", 9.337, 3.065, 25.602], ["Al", 10.262, 1.337, 27.967], ["Al", 4.543, 5.885, 28.03], ["Al", 4.807, 0.863, 28.082], ["Al", -1.066, 6.116, 28.002], ["Al", 7.574, 1.076, 28.309], ["Al", 1.87, 5.996, 27.962], ["Al", 1.847, 1.089, 27.936], ["Al", 7.16, 5.981, 27.978], ["Ti", 3.362, 8.556, 28.019], ["Ti", 3.2, 3.397, 28.106], ["Ti", -2.434, 8.458, 28.069], ["Ti", 8.703, 3.744, 28.088], ["Ti", 0.622, 8.383, 28.084], ["Ti", 0.365, 3.693, 28.038], ["Ti", 5.987, 8.512, 28.034], ["Ti", 5.953, 3.282, 28.226], ["Al", 4.646, 9.34, 30.387], ["Al", 4.605, 4.369, 30.399], ["Al", -0.964, 9.239, 30.385], ["Al", -0.985, 4.403, 30.371], ["Al", 1.857, 9.293, 30.426], ["Al", 1.839, 4.376, 30.361], ["Al", -3.794, 9.287, 30.383], ["Al", 7.401, 4.391, 30.411], ["Ti", 3.22, 6.864, 30.389], ["Ti", 3.264, 1.864, 30.357], ["Ti", -2.433, 6.799, 30.324], ["Ti", 8.892, 1.979, 30.415], ["Ti", 0.434, 6.806, 30.374], ["Ti", 0.466, 1.938, 30.333], ["Ti", 5.988, 6.85, 30.373], ["Ti", 6.053, 1.915, 30.497], ["Al", 4.641, 7.726, 32.704], ["Al", 4.623, 2.806, 32.723], ["Al", -0.993, 7.7, 32.688], ["Al", -0.955, 2.807, 32.701], ["Al", 1.821, 7.717, 32.711], ["Al", 1.84, 2.806, 32.688], ["Al", -3.794, 7.709, 32.685], ["Al", 7.459, 2.807, 32.732], ["Ti", 3.225, 5.281, 32.7], ["Ti", 3.237, 0.363, 32.704], ["Ti", -2.382, 5.26, 32.69], ["Ti", 8.855, 0.347, 32.704], ["Ti", 0.427, 5.258, 32.7], ["Ti", 0.439, 0.35, 32.688], ["Ti", 6.032, 5.249, 32.699], ["Ti", 6.034, 0.338, 32.735]]}, "forms_with_N_moved_into_an_interface": {"method": "A separate search moved N from the plane just beneath either Ta face into the interface, and left vacancies. An N counts as moved if it ends beyond the outer Ta plane's mean height. In 405 relaxations, the learned potentials PET-MAD-XS and PET-MAD varied how many moved, their places and the crystals' translation. r²SCAN relaxed their lowest form for 4 counts of moved N. The share between the two faces is the potentials' choice, and an energy covers both. N wasn't taken from deeper planes or dissolved in a neighbour, so a lower form may well exist, and no barrier was calculated. The single points, transmissions and partings are made as for the given form, and the last two only where this one is lower.", "r²SCAN_energy_over_the_lowest_ideal_form_on_the_relaxations'_k_points_J_m2": {"0 N at the lower face and 1 at the upper": -0.26, "6 N at the lower face and 6 at the upper": -1.72, "7 N at the lower face and 6 at the upper": -1.77, "8 N at the lower face and 6 at the upper": -1.66}, "the_lowest": {"form": "At lower TiAl | TaN, 7 N, for a plane's 13, lie 1.0 to 1.2 Å beyond the mean height of the TaN's outer Ta plane, and 1.9 to 2.1 Å from the nearest atom (Al or Ti) of the other material. At TaN | upper TiAl, 6 N, for a plane's 13, lie 1.0 to 1.2 Å beyond the mean height of the TaN's outer Ta plane, and 1.9 to 2.1 Å from the nearest atom (Al or Ti) of the other material.", "single_point_energy_over_the_given_form_J_m2": {"r²SCAN": -1.75, "PBEsol": -1.67, "RPBE": -1.67}, "specific_resistance_fOhm_m2": {"r²SCAN": 3.81, "PBEsol": 3.56, "LAK": 3.95}, "work_of_adhesion_with_the_moved_N_left_on_the_TaN_J_m2": {"lower TiAl | TaN": {"r²SCAN": 3.06, "PBEsol": 3.6, "RPBE": 2.6}, "TaN | upper TiAl": {"r²SCAN": 3.25, "PBEsol": 3.78, "RPBE": 2.8}}, "notes": ["Its work is counted to a bare face that keeps that N, whereas the given form's is counted to the ideal one. So it can be the smaller though this stack is lower, and a cut that takes the N from the TaN wasn't tried.", "The TaN's distortion and the other material's face can change too, so the changes in energy and resistance needn't be the moved N's alone.", "r²SCAN gives this form or the given one moments, in separate searches, so part of their difference may be one of magnetic state."], "structure": {"about": "The relaxed slab. Its first 32 atoms and its next 32 are perfect crystal, which the lower and the upper lead continue.", "cell_A": [[11.2349, 0.0, 0.0], [-5.6174, 9.8239, 0.0], [0.0, 0.0, 44.0]], "atoms_A": [["Al", -1.404, 3.933, 8.815], ["Al", -1.404, 8.845, 8.815], ["Al", 4.213, 3.933, 8.815], ["Al", 4.213, 8.845, 8.815], ["Al", 1.404, 3.933, 8.815], ["Al", 1.404, 8.845, 8.815], ["Al", 7.022, 3.933, 8.815], ["Al", -4.213, 8.845, 8.815], ["Ti", 0.0, 6.389, 8.815], ["Ti", 5.617, 1.477, 8.815], ["Ti", 5.617, 6.389, 8.815], ["Ti", 0.0, 1.477, 8.815], ["Ti", 2.809, 6.389, 8.815], ["Ti", 8.426, 1.477, 8.815], ["Ti", -2.809, 6.389, 8.815], ["Ti", 2.809, 1.477, 8.815], ["Al", -1.404, 5.53, 6.5], ["Al", 4.213, 0.618, 6.5], ["Al", 4.213, 5.53, 6.5], ["Al", 9.831, 0.618, 6.5], ["Al", 1.404, 5.53, 6.5], ["Al", 7.022, 0.618, 6.5], ["Al", 7.022, 5.53, 6.5], ["Al", 1.404, 0.618, 6.5], ["Ti", 0.0, 7.986, 6.5], ["Ti", 5.617, 3.074, 6.5], ["Ti", 5.617, 7.986, 6.5], ["Ti", 0.0, 3.074, 6.5], ["Ti", 2.809, 7.986, 6.5], ["Ti", 8.426, 3.074, 6.5], ["Ti", -2.809, 7.986, 6.5], ["Ti", 2.809, 3.074, 6.5], ["Ti", 2.982, 7.147, 35.112], ["Ti", 8.599, 2.235, 35.112], ["Ti", -2.636, 7.147, 35.112], ["Ti", 2.982, 2.235, 35.112], ["Ti", 5.79, 7.147, 35.112], ["Ti", 0.173, 2.235, 35.112], ["Ti", 0.173, 7.147, 35.112], ["Ti", 5.79, 2.235, 35.112], ["Al", 1.577, 4.691, 35.112], ["Al", 1.577, 9.603, 35.112], ["Al", 7.195, 4.691, 35.112], ["Al", -4.04, 9.603, 35.112], ["Al", 4.386, 4.691, 35.112], ["Al", 4.386, 9.603, 35.112], ["Al", -1.232, 4.691, 35.112], ["Al", -1.232, 9.603, 35.112], ["Ti", 2.982, 5.55, 37.427], ["Ti", 8.599, 0.638, 37.427], ["Ti", -2.636, 5.55, 37.427], ["Ti", 2.982, 0.638, 37.427], ["Ti", 5.79, 5.55, 37.427], ["Ti", 0.173, 0.638, 37.427], ["Ti", 0.173, 5.55, 37.427], ["Ti", 5.79, 0.638, 37.427], ["Al", 1.577, 3.094, 37.427], ["Al", 1.577, 8.006, 37.427], ["Al", 7.195, 3.094, 37.427], ["Al", -4.04, 8.006, 37.427], ["Al", 4.386, 3.094, 37.427], ["Al", 4.386, 8.006, 37.427], ["Al", -1.232, 3.094, 37.427], ["Al", -1.232, 8.006, 37.427], ["Al", 4.186, 9.141, 15.902], ["Al", -1.402, 3.943, 15.481], ["Al", -1.487, 8.805, 15.762], ["Al", 4.305, 4.201, 15.838], ["Al", -4.181, 8.921, 15.957], ["Al", 1.583, 4.101, 15.611], ["Al", 1.206, 8.949, 15.807], ["Al", 7.025, 3.871, 15.875], ["Ti", 0.305, 1.783, 15.952], ["Ti", -0.155, 6.381, 15.581], ["Ti", 5.755, 1.455, 15.534], ["Ti", 5.276, 6.661, 15.831], ["Ti", 3.158, 1.578, 15.822], ["Ti", 2.522, 6.682, 15.684], ["Ti", 8.485, 1.608, 15.877], ["Ti", -3.026, 6.255, 15.808], ["Al", 9.902, 0.836, 13.54], ["Al", -1.484, 5.659, 13.367], ["Al", 4.208, 0.71, 13.402], ["Al", 4.159, 5.688, 13.465], ["Al", 1.457, 0.766, 13.545], ["Al", 1.402, 5.685, 13.345], ["Al", 7.101, 0.756, 13.39], ["Al", 6.927, 5.651, 13.464], ["Ti", 0.051, 3.269, 13.444], ["Ti", 0.009, 8.143, 13.448], ["Ti", 5.573, 3.193, 13.412], ["Ti", 5.631, 8.15, 13.529], ["Ti", 2.853, 3.196, 13.478], ["Ti", 2.846, 8.183, 13.444], ["Ti", 8.341, 3.217, 13.426], ["Ti", -2.827, 8.088, 13.52], ["Al", 9.836, 2.346, 11.152], ["Al", -1.411, 7.246, 11.127], ["Al", 4.199, 2.329, 11.116], ["Al", 4.22, 7.246, 11.14], ["Al", 1.413, 2.333, 11.151], ["Al", 1.414, 7.251, 11.112], ["Al", 7.016, 2.34, 11.111], ["Al", 7.011, 7.241, 11.156], ["Ti", -0.004, 4.788, 11.091], ["Ti", 0.008, 9.71, 11.117], ["Ti", 5.596, 4.781, 11.132], ["Ti", 5.628, 9.703, 11.172], ["Ti", 2.807, 4.774, 11.128], ["Ti", 2.834, 9.713, 11.135], ["Ti", 8.403, 4.785, 11.109], ["Ti", -2.812, 9.689, 11.152], ["Ta", 0.791, 3.646, 18.316], ["Ta", -2.21, 4.32, 18.16], ["Ta", 6.175, 5.131, 18.224], ["Ta", 3.158, 5.811, 18.257], ["Ta", 0.094, 6.696, 18.298], ["Ta", -2.854, 7.436, 18.341], ["Ta", 5.376, 8.113, 18.332], ["Ta", 2.399, 8.859, 18.238], ["Ta", -0.821, 9.759, 18.252], ["Ta", 1.718, 0.633, 18.322], ["Ta", 9.95, 1.312, 18.349], ["Ta", 6.849, 2.096, 18.249], ["Ta", 3.771, 2.896, 18.393], ["N", 1.332, 5.405, 17.041], ["N", -1.57, 6.196, 17.162], ["N", 6.733, 6.92, 17.143], ["N", 3.767, 7.515, 17.096], ["N", 0.535, 8.466, 19.469], ["N", -2.52, 9.188, 19.537], ["N", 0.062, 0.07, 19.565], ["N", 8.223, 0.846, 19.532], ["N", 4.96, 1.731, 17.257], ["N", 2.005, 2.414, 17.193], ["N", -0.933, 2.967, 17.081], ["N", 7.395, 3.85, 19.502], ["N", 4.455, 4.627, 19.535], ["Ta", 2.586, 4.121, 20.732], ["Ta", -0.414, 4.973, 20.678], ["Ta", 7.867, 5.735, 20.638], ["Ta", 4.882, 6.452, 20.641], ["Ta", 1.954, 7.141, 20.628], ["Ta", -1.199, 7.815, 20.698], ["Ta", -4.26, 8.553, 20.735], ["Ta", 3.938, 9.25, 20.673], ["Ta", 6.418, 0.471, 20.652], ["Ta", 3.511, 1.203, 20.654], ["Ta", 0.522, 1.97, 20.67], ["Ta", 8.894, 2.71, 20.614], ["Ta", 5.658, 3.218, 20.653], ["N", 3.142, 5.894, 21.947], ["N", 0.081, 6.681, 21.976], ["N", -2.962, 7.479, 22.023], ["N", 5.27, 8.261, 22.065], ["N", 2.213, 8.979, 21.979], ["N", -0.761, 9.647, 21.957], ["N", 1.815, 0.566, 21.94], ["N", 10.0, 1.344, 21.938], ["N", 7.044, 2.162, 22.018], ["N", 3.976, 2.971, 22.031], ["N", 0.968, 3.733, 22.04], ["N", -2.056, 4.419, 22.005], ["N", 6.135, 5.103, 21.911], ["Ta", 4.44, 4.819, 23.234], ["Ta", 1.366, 5.562, 23.264], ["Ta", -1.775, 6.229, 23.335], ["Ta", 6.529, 6.917, 23.322], ["Ta", 3.518, 7.625, 23.327], ["Ta", 0.577, 8.332, 23.307], ["Ta", -2.411, 9.245, 23.255], ["Ta", 0.154, 0.316, 23.307], ["Ta", 8.303, 0.897, 23.27], ["Ta", 5.146, 1.593, 23.32], ["Ta", 2.275, 2.337, 23.317], ["Ta", -0.622, 3.08, 23.293], ["Ta", 7.469, 4.111, 23.3], ["N", 4.669, 6.473, 26.822], ["N", 1.766, 7.091, 26.78], ["N", -1.235, 8.006, 26.912], ["N", -4.289, 8.756, 24.442], ["N", 3.996, 9.528, 24.472], ["N", 6.662, 0.439, 24.473], ["N", 3.779, 1.16, 26.815], ["N", 0.811, 1.85, 26.702], ["N", 8.774, 2.683, 24.445], ["N", 5.754, 3.422, 24.396], ["N", 2.677, 4.175, 24.41], ["N", -0.385, 4.885, 24.47], ["N", 7.627, 5.924, 26.873], ["Ta", 6.024, 5.234, 25.645], ["Ta", 3.038, 5.898, 25.618], ["Ta", 0.032, 6.609, 25.689], ["Ta", -3.0, 7.589, 25.694], ["Ta", 5.2, 8.273, 25.738], ["Ta", 2.295, 8.896, 25.72], ["Ta", -0.585, 9.714, 25.7], ["Ta", 2.005, 0.683, 25.581], ["Ta", 10.162, 1.464, 25.714], ["Ta", 7.074, 2.216, 25.752], ["Ta", 4.063, 2.907, 25.635], ["Ta", 0.98, 3.631, 25.697], ["Ta", -2.261, 4.518, 25.726], ["Al", 4.346, 9.623, 28.056], ["Al", 4.309, 4.595, 27.991], ["Al", -1.491, 9.531, 28.269], ["Al", -0.951, 4.667, 28.079], ["Al", 7.13, 0.047, 28.113], ["Al", 1.635, 4.791, 28.102], ["Al", -4.184, 9.284, 28.146], ["Al", 7.245, 4.389, 28.1], ["Ti", 3.205, 7.211, 28.14], ["Ti", 2.608, 2.094, 28.137], ["Ti", -2.359, 6.837, 28.282], ["Ti", 8.658, 2.213, 28.129], ["Ti", 0.366, 7.436, 28.268], ["Ti", 0.043, 2.275, 28.405], ["Ti", 6.12, 6.812, 28.119], ["Ti", 5.43, 2.095, 28.029], ["Al", 4.485, 7.878, 30.451], ["Al", 4.314, 2.95, 30.43], ["Al", -1.218, 7.853, 30.565], ["Al", -1.28, 2.967, 30.583], ["Al", 1.663, 7.905, 30.534], ["Al", 1.575, 3.018, 30.548], ["Al", -3.986, 7.824, 30.472], ["Al", 7.133, 2.882, 30.439], ["Ti", 2.984, 5.455, 30.414], ["Ti", 2.936, 0.507, 30.48], ["Ti", -2.651, 5.321, 30.487], ["Ti", 8.643, 0.484, 30.442], ["Ti", 0.186, 5.45, 30.434], ["Ti", 0.201, 0.529, 30.529], ["Ti", 5.774, 5.355, 30.406], ["Ti", 5.754, 0.454, 30.431], ["Al", 4.392, 6.285, 32.766], ["Al", 4.388, 1.391, 32.779], ["Al", -1.232, 6.281, 32.798], ["Al", 9.999, 1.384, 32.817], ["Al", 1.586, 6.287, 32.782], ["Al", 1.583, 1.4, 32.821], ["Al", 7.187, 6.28, 32.783], ["Al", 7.19, 1.376, 32.77], ["Ti", 2.988, 3.848, 32.781], ["Ti", -2.634, 8.761, 32.813], ["Ti", 8.571, 3.836, 32.814], ["Ti", 3.006, 8.755, 32.803], ["Ti", 0.162, 3.836, 32.805], ["Ti", 5.811, 8.754, 32.797], ["Ti", 5.778, 3.841, 32.775], ["Ti", 0.183, 8.75, 32.814]]}}}, "run_times": ["r²SCAN relaxation of a bulk crystal, in our DFT code (2 atoms): 11 s on 16 vCPUs (AMD EPYC).", "r²SCAN relaxation of a bulk crystal, in our DFT code (2 atoms): 6 s on 8 vCPUs (AMD EPYC).", "r²SCAN relaxation of the bulk crystals on their common plane lattice, in our DFT code (2 atoms): 231 s on 16 vCPUs (Intel Xeon).", "search for the stack's forms with the learned potentials PET-MAD-XS and PET-MAD, 2 runs (251 atoms): 1,011 to 1,607 s each on 16 vCPUs (Intel Xeon).", "r²SCAN relaxation of the stack, in our DFT code, 13 runs (249 to 251 atoms): 42 to 396 s each on one H100.", "r²SCAN single point of a strained bulk crystal, in our DFT code (2 atoms): 63 s on 16 vCPUs (AMD EPYC).", "r²SCAN single point, in our DFT code, 17 runs (80 to 251 atoms): 129 to 3,946 s each on one H100.", "r²SCAN relaxation of one of the parted halves, in our DFT code, 12 runs (80 to 171 atoms): 14 to 147 s each on one H100.", "r²SCAN single point, in our DFT code, in which at least one calculation stopped for want of memory: 1,080 s on 32 vCPUs (AMD EPYC).", "PBEsol relaxation of a bulk crystal, in our DFT code (2 atoms): 10 s on 16 vCPUs (AMD EPYC).", "PBEsol single point, in our DFT code, 8 runs (80 to 251 atoms): 82 to 114 s each on one H100.", "RPBE relaxation of a bulk crystal, in our DFT code (2 atoms): 25 s on 16 vCPUs (Intel Xeon).", "RPBE single point, in our DFT code, 8 runs (80 to 251 atoms): 22 to 97 s each on one H100.", "r²SCAN relaxation of one of the parted halves, in our DFT code (80 atoms): 307 s on 16 vCPUs (Intel Xeon).", "r²SCAN single point, in our DFT code, 3 runs (80 atoms): 3,687 to 7,439 s each on 16 vCPUs (AMD EPYC, Intel Xeon).", "r²SCAN transmission in our DFT code, 4 runs (379 atoms): 277 to 4,522 s each on one H100.", "PBEsol transmission in our DFT code, 2 runs (379 atoms): 248 to 272 s each on one H100.", "LAK transmission in our DFT code, 2 runs (379 atoms): 592 to 609 s each on one H100.", "transmission in our DFT code, with no result as it passed its time limit: 7,204 s on one H100.", "r²SCAN transmission in our DFT code, in which at least one calculation stopped for want of memory: 188 s on 32 vCPUs (Intel Xeon).", "search for forms with N moved into an interface with the learned potentials PET-MAD-XS and PET-MAD (251 atoms): 1,543 s on 16 vCPUs (Intel Xeon)."]}